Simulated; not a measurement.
{"compound": "Ag2(bipy)(C3F5O2)2", "formula": "C16H8Ag2F10N2O4", "g_per_mol": 698.0, "ligands_with_charges_guessed_from_their_bond_lengths": {"bipy": "c1ccnc(c1)-c1ccccn1, bound by 2 N to 2 metal atoms", "C3F5O2": "O=C([O-])C(F)(F)C(F)(F)F, bound by 1 O"}, "crystal": "The start is a measured structure (at 293 K, Szłyk et al., 2010, doi:10.1039/b911741e; COD 7024155). Some of its sites were disordered, and only one of each was kept. As it's used here, it's in C2/c and is made of molecules that are joined by long bonds, with 2 C16H8Ag2F10N2O4 in a primitive cell.", "method": "Plane-wave PAW DFT in VASP 6.6.1, at 520 eV, without spin–orbit coupling. rev-vdW-DF2 relaxed the crystal, with its cell and in its starting symmetry unless a mode at Γ proved clearly unstable, and the free molecule. r²SCAN-D4, r²SCAN+rVV10 and, in all but the dearest crystals, PBE0-D4 are single points on those structures. The compound is taken to stay this crystal and to evaporate whole: melting, other crystal forms, the loss of a ligand and decomposition weren't calculated, so a value doesn't show that it can be sublimed. Each molecule is in a cube that keeps it over 9 Å from its images, with a dipole correction. The crystal's k-mesh is 2×2×2 for its energies, in a primitive cell of 10.5×10.3×10.3 Å. PBE0's exact exchange is cut off at 7 Å in both phases. No larger or smaller molecule was tried in the vapour. Every method shares rev-vdW-DF2's harmonic vibrations. The crystal has no thermal expansion or disorder, which overstates the entropy of sublimation and the pressure. The gas is ideal, with one conformer and any mirror image. Above its melting point the real pressure is the liquid's, which is lower. The vibrations come from finite differences, of 0.007 Å in the gas and 0.007 Å in the crystal, in a cell of 168 atoms at one k-point, with Phonopy and no dipole–dipole correction. Imaginary modes count as real, and none as under 8 cm⁻¹. By our own approximation, each group that can turn has a weak further spring, so that its entropy tends to a free rotor's and doesn't grow without limit.", "known_errors": ["In a check against measurements, rev-vdW-DF2 met our marks for enthalpies and temperatures, but missed our mark for changes between like compounds. They're mostly halides, carbonyls, cyclopentadienyls and β-diketonates, with no amide or alkoxide. Some vibrations, single points and gases' shapes were redone after its first scores.", "On 69 measured crystals the enthalpy's mean error was 13% in rev-vdW-DF2, 13% in r²SCAN-D4, 19% in r²SCAN+rVV10 and 11% in PBE0-D4, with biases of +8%, +3%, +17% and +3%. Part of that is the measurements', as two of one compound differ by 13% on average, in the 39 that have several. In rev-vdW-DF2 the change between 92 like pairs was off by 14 kJ/mol (81% of its mean size), with the right sign in 40 of the 53 changes of 10 kJ/mol or more.", "On 29, the kelvins at which a measured pressure is reached were off by 8%, 12%, 8% and 12%, in that order of methods, and the pressures by a mean 1.0, 1.6, 1.0 and 1.7 powers of ten. For the 16 metal-organics, hypothetical packings included, log10 of the calculated pressure over the measured one averaged +1.2, +1.9, +0.1 and +2.4, and 9 M(acac)3's entropies of sublimation were 12 to 20% too high, which r²SCAN+rVV10's high enthalpies offset.", "Hypothetical packings were off by 24% in 25 enthalpies and 15% in 6 temperatures, in rev-vdW-DF2. The worst temperature, ZrBr4's, was off by -44%.", "A second DFT program, our DFT code, repeated 44 early crystals' static energies on the same structures. It differed by a mean 1.5% in r²SCAN+rVV10, but was always lower in rev-vdW-DF2: by 4 to 7% for compounds with carbon, and by up to 18% for halides.", "In small crystals, 680 eV (six tested) or finer grids (five) moved the static energies by 0.6% at most. Another 3 Å on the least vacuum and the mesh's least repeat (eleven) moved them by up to 0.3%, or 2% in SbI3. A larger cell for the vibrations moved six crystals' entropies by up to 1.6%, and their lowest optical modes by up to 7%, but in 39 whose first cell had forces of over 0.04 eV/Å it moved the entropy by up to 6%, and in 17 of those a low mode by 10 to 58%. ", "For a random 30 early molecules of over 35 atoms, a longer search of the gas's shapes, from another seed, gained at most 0.6 kJ/mol (0.3% of the static energy). "], "spin": {"net_unpaired_electrons": "0", "about": "The lowest that was found in r²SCAN, for the molecule in its starting shape. It's held in both phases, with the crystal's molecules parallel. The others may differ in a metal's own spin, and so needn't be a ladder of couplings.", "others_in_kJ_per_mol_above_it": {"2": 295}}, "sublimation": [{"change": "Ag2(bipy)(C3F5O2)2, crystal → Ag2(bipy)(C3F5O2)2, gas", "static_energy_kJ_per_mol": {"rev-vdW-DF2": 194.5, "r²SCAN-D4": 207.7, "r²SCAN+rVV10": 231.5, "PBE0-D4": 196.8, "range": "37.0 kJ/mol, 18% of their mean size"}, "enthalpy_at_298_K_kJ_per_mol": {"rev-vdW-DF2": 189.4, "r²SCAN-D4": 202.6, "r²SCAN+rVV10": 226.4, "PBE0-D4": 191.7, "range": "37.0 kJ/mol, 18% of their mean size"}, "entropy_at_298_K_and_1_bar_J_per_mol_K": 278, "zero_point_change_kJ_per_mol": -3.0}], "vapour_pressure_over_the_crystal": {"°C": [25, 250, 300, 350], "log10_Pa": {"r²SCAN-D4": [-16.0, -0.8, 0.9, 2.3], "r²SCAN+rVV10": [-20.1, -3.2, -1.3, 0.4], "PBE0-D4": [-14.1, 0.3, 1.9, 3.3]}, "K_at_which_it_is_133_Pa_(1_Torr)": {"rev-vdW-DF2": 574, "r²SCAN-D4": 615, "r²SCAN+rVV10": 689, "PBE0-D4": 581, "range": "115 K, 19% of their mean size"}}, "parts_of_the_first_static_energy_kJ_per_mol": {"parting_the_rigid_molecules_in_rev-vdW-DF2": 241.1, "their_relaxing_in_the_gas_in_rev-vdW-DF2": -46.5, "the_D4_term_of_r²SCAN-D4": 88.4, "the_D4_term_of_PBE0-D4": 151.5}, "in_rev-vdW-DF2": {"mean_bonds_Å": {"measured": {"Ag–N": 2.242, "Ag to Ag (bridged, and perhaps no bond)": 2.828}, "relaxed_crystal": {"Ag–N": 2.209, "Ag to Ag (bridged, and perhaps no bond)": 2.79}, "gas": {"Ag–O": 2.168, "Ag–N": 3.013, "Ag to Ag (bridged, and perhaps no bond)": 2.834}}, "crystal": {"density_g_per_cm3": 2.283, "short_contacts_between_molecules_Å": {"O···H": 2.37, "F···H": 2.36, "F···F": 2.72, "Ag···O": 2.53}, "lowest_optical_modes_at_Γ_cm-1": "23 24 25 33 34 35 39 42 43 46 47 47", "space_group": "C2/c", "hall_symbol": "-C 2yc", "cell_Å_and_degrees": [13.639, 15.551, 10.506, 90.0, 114.333, 90.0], "fractional_sites": "Ag 0.4345 0.5729 0.3227; F 0.5865 0.9568 0.9992; F 0.6707 0.8441 0.1230; F 0.5704 0.8307 0.8986; F 0.7781 0.8258 0.9438; F 0.6965 0.9454 0.8353; O 0.9105 0.9677 0.0414; O 0.8134 0.9871 0.1716; N 0.5319 0.6902 0.4028; C 0.6570 0.8330 0.5333; C 0.6560 0.7604 0.6104; C 0.5954 0.8325 0.3895; C 0.5927 0.6905 0.5415; C 0.5335 0.7600 0.3266; C 0.8304 0.9582 0.0698; C 0.6399 0.8838 0.9974; C 0.7375 0.9036 0.9627; H 0.7049 0.8893 0.5845; H 0.7027 0.7578 0.7230; H 0.5959 0.8876 0.3253; H 0.5887 0.6326 0.5983"}, "gas": {"Ag2(bipy)(C3F5O2)2": {"search": "The learned potential OrbMol-v2 relaxed 40 shaken starts, with any groups turned, and no other isomer tried. DFT relaxed the shape that it has in the crystal's start, and the potential's lowest. The second ended lower, by 21.6 kJ/mol.", "ligand_atoms_at_bonding_distance": "Ag has 2 O; Ag has 2 N and 2 O", "dipole_D": 9.09, "symmetry_within_0.3_Å": {"symmetry_number": 1, "is_chiral": true}, "lowest_modes_cm-1": "12 12 15 19 21 28 35 42 49 56 57 62", "structure_Å": "Ag -1.897 0.353 -0.763; Ag 0.149 -0.663 0.914; F 1.898 -1.699 -2.989; F 0.519 -1.098 -4.595; F 1.568 -3.018 -4.721; F -1.301 4.195 2.161; F -0.189 2.992 3.624; F -1.828 4.293 4.292; F -1.192 -3.134 -3.989; F 0.312 -4.033 -2.631; F -2.526 1.644 4.303; F -3.643 2.854 2.821; O -0.469 -2.351 -0.762; O -2.377 1.643 0.819; O -1.323 -0.919 -2.323; O -1.222 0.385 2.345; N 1.630 1.115 0.269; N 2.186 -1.590 0.520; C 3.698 2.964 0.505; C 4.445 -2.614 -0.748; C 2.369 3.384 0.529; C 3.452 -3.469 -0.272; C 3.976 1.608 0.354; C 4.288 -1.242 -0.582; C 1.368 2.422 0.412; C 2.338 -2.913 0.350; C 2.914 0.703 0.232; C 3.143 -0.754 0.060; C -0.719 -1.972 -1.921; C -1.967 1.323 1.981; C 0.961 -2.149 -3.876; C -1.418 3.468 3.304; C -0.191 -2.845 -3.096; C -2.423 2.298 3.105; H 4.511 3.683 0.613; H 5.323 -3.010 -1.260; H 2.104 4.436 0.642; H 3.527 -4.550 -0.388; H 5.007 1.252 0.362; H 5.029 -0.549 -0.982; H 0.312 2.704 0.429; H 1.524 -3.540 0.716"}}}, "doubts": ["Some of these results are doubtful; see the notes after them."], "notes_on_the_results": {"doubts": ["In the gas Ag–N is over 6% from the crystal's length, so the molecule's own bonding changes as it leaves.", "Free Ag2(bipy)(C3F5O2)2 has 2 modes under 15 cm⁻¹ in size. Unless it's only a group's turning, such a mode swings too far in the harmonic model, and each may overstate the pressure two to four times."]}, "run_times": ["r²SCAN single point on a molecule, to choose its spin, in VASP, 3 runs (42 atoms): 105 to 352 s each on 16 vCPUs (AMD EPYC, Intel Xeon).", "rev-vdW-DF2 relaxation of a crystal and its cell in VASP (84 atoms): 1,936 s on 16 vCPUs (Intel Xeon).", "rev-vdW-DF2 force constants of a crystal by finite differences in VASP, 4 runs (168 atoms): 4,396 to 11,656 s each on 16 vCPUs (AMD EPYC, Intel Xeon).", "phonons and free energies from the force constants, in Phonopy (84 atoms): 3 s on 4 vCPUs (AMD EPYC).", "single points on a crystal, up to r²SCAN+rVV10, in VASP (84 atoms): 687 s on 16 vCPUs (Intel Xeon).", "single points on a crystal, up to PBE0, in VASP (84 atoms): 3,407 s on 32 vCPUs (AMD EPYC).", "rev-vdW-DF2 single point on a molecule in its crystal's shape, in VASP (42 atoms): 521 s on 16 vCPUs (AMD EPYC).", "a search of a molecule's shapes, with the learned potential OrbMol-v2 (42 atoms): 163 s on 8 vCPUs (Intel Xeon).", "rev-vdW-DF2 relaxation of a molecule in VASP, 2 runs (42 atoms): 2,306 to 3,398 s each on 16 vCPUs (Intel Xeon).", "rev-vdW-DF2 force constants of a molecule by finite differences in VASP, 6 runs (42 atoms): 3,132 to 4,332 s each on 16 vCPUs (AMD EPYC, Intel Xeon).", "single points on a molecule, up to r²SCAN+rVV10, in VASP (42 atoms): 643 s on 16 vCPUs (Intel Xeon).", "single points on a molecule, up to PBE0, in VASP (42 atoms): 1,742 s on 16 vCPUs (Intel Xeon)."]}